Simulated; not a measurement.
{"series": "Core levels after a step on several surfaces: first SiH(NMe₂)₃ binds at X–H and loses NMe₂ as HNMe₂; and in this step the radical H takes a hydrogen from the grafted group's NMe₂", "what_changes": "the surface", "about": "These values are gathered from the members' own records, and the series may have further members that aren't given here. A pair of members is compared in the methods that have both. The methods disagree on it if two put it in opposite orders, each by more than any stated margin, and it's otherwise too close to tell if one is within that margin. Signs are counted likewise. A percentage is null where the mean size is within the margin. Agreement between methods doesn't show that they're right.", "quantities": [{"quantity": "Si 2p3/2 binding energy from the clean face's vacuum level, in eV", "methods_and_checks": ["Plane-wave PAW DFT in VASP 6.6.1, as the difference of total energies with and without a core hole, corrected on a surface for the hole's periodic images. Each functional takes the same structure, which r²SCAN+rVV10 in our DFT code relaxed, mostly from a learned potential's proposal. Each element's binding energies are tied to one measured line, so the functionals' agreement on their size shows little, and it's their changes between members that test them. The runs have a frozen core, and on our test molecules r²SCAN's 2p shifts of Al, Si, P and S were on average 6 to 7% larger than all-electron PySCF's, by up to 0.6 eV, and some metals' were off by as large a share or more. A small shift whose initial- and final-state parts nearly cancel can be off by a larger one. A member with unlike atoms of an element gives the sort that its note names. Unless the quantity names an element, that atom can be of another element from one member to the next, as the one that binds comes first. Outside metals each face has its own zero, its vacuum level, so a change of binding energy between faces includes that of their potentials, and spectra wouldn't show it as it stands. Members can differ in their site and coverage, and their own records have the known errors."], "members": [{"member": "α-cristobalite SiO₂(101) with 4.9 single silanols per nm²", "note": "2p3/2 of Si in C4H12N2Si, bonded to H and 2 N, and to O of the surface; its sort is unchecked against measurements", "r²SCAN": 107.17, "HSE06": 107.23, "PBEsol": 107.08}, {"member": "β-Si₃N₄(0001) with 6.0 NH₂ and 6.0 NH per nm²", "note": "2p3/2 of Si in C4H12N2Si, bonded to H and 2 N, and to N of the surface; its sort is unchecked against measurements", "r²SCAN": 105.14, "HSE06": 105.18, "PBEsol": 105.06}], "agreement": {"margin": 0.1, "all methods": {"on_each_member's_sign": {"agree": 2, "disagree": 0}, "on_each_pair's_order": {"agree": 1, "disagree": 0}}, "HSE06 against r²SCAN": {"on_each_member's_sign": {"agree": 2, "disagree": 0}, "on_each_pair's_order": {"agree": 1, "disagree": 0}, "mean_difference": 0.05, "mean_absolute_difference_as_percent_of_the_mean_size": 0.0, "mean_absolute_difference_in_changes_between_members_as_percent_of_their_mean_size": 1.0}, "PBEsol against r²SCAN": {"on_each_member's_sign": {"agree": 2, "disagree": 0}, "on_each_pair's_order": {"agree": 1, "disagree": 0}, "mean_difference": -0.085, "mean_absolute_difference_as_percent_of_the_mean_size": 0.1, "mean_absolute_difference_in_changes_between_members_as_percent_of_their_mean_size": 0.5}}}, {"quantity": "N 1s binding energy from the clean face's vacuum level, in eV", "methods_and_checks": ["Plane-wave PAW DFT in VASP 6.6.1, as the difference of total energies with and without a core hole, corrected on a surface for the hole's periodic images. Each functional takes the same structure, which r²SCAN+rVV10 in our DFT code relaxed, mostly from a learned potential's proposal. Each element's binding energies are tied to one measured line, so the functionals' agreement on their size shows little, and it's their changes between members that test them. The runs have a frozen core, and on our test molecules r²SCAN's 2p shifts of Al, Si, P and S were on average 6 to 7% larger than all-electron PySCF's, by up to 0.6 eV, and some metals' were off by as large a share or more. A small shift whose initial- and final-state parts nearly cancel can be off by a larger one. A member with unlike atoms of an element gives the sort that its note names. Unless the quantity names an element, that atom can be of another element from one member to the next, as the one that binds comes first. Outside metals each face has its own zero, its vacuum level, so a change of binding energy between faces includes that of their potentials, and spectra wouldn't show it as it stands. Members can differ in their site and coverage, and their own records have the known errors."], "members": [{"member": "α-cristobalite SiO₂(101) with 4.9 single silanols per nm²", "note": "1s of N in C4H12N2Si, bonded to 2 C and Si; the mean of 1 at 404.12 and 1 at 404.76 in r²SCAN; its sort is unchecked against measurements", "r²SCAN": 404.44, "HSE06": 404.48, "PBEsol": 404.63}, {"member": "β-Si₃N₄(0001) with 6.0 NH₂ and 6.0 NH per nm²", "note": "1s of N in C4H12N2Si, bonded to 2 C and Si; the mean of 1 at 402.68 and 1 at 403.02 in r²SCAN; its sort is unchecked against measurements", "r²SCAN": 402.85, "HSE06": 402.87, "PBEsol": 403.02}], "agreement": {"margin": 0.1, "all methods": {"on_each_member's_sign": {"agree": 2, "disagree": 0}, "on_each_pair's_order": {"agree": 1, "disagree": 0}}, "HSE06 against r²SCAN": {"on_each_member's_sign": {"agree": 2, "disagree": 0}, "on_each_pair's_order": {"agree": 1, "disagree": 0}, "mean_difference": 0.03, "mean_absolute_difference_as_percent_of_the_mean_size": 0.0, "mean_absolute_difference_in_changes_between_members_as_percent_of_their_mean_size": 1.3}, "PBEsol against r²SCAN": {"on_each_member's_sign": {"agree": 2, "disagree": 0}, "on_each_pair's_order": {"agree": 1, "disagree": 0}, "mean_difference": 0.18, "mean_absolute_difference_as_percent_of_the_mean_size": 0.0, "mean_absolute_difference_in_changes_between_members_as_percent_of_their_mean_size": 1.3}}}, {"quantity": "C 1s binding energy from the clean face's vacuum level, in eV", "methods_and_checks": ["Plane-wave PAW DFT in VASP 6.6.1, as the difference of total energies with and without a core hole, corrected on a surface for the hole's periodic images. Each functional takes the same structure, which r²SCAN+rVV10 in our DFT code relaxed, mostly from a learned potential's proposal. Each element's binding energies are tied to one measured line, so the functionals' agreement on their size shows little, and it's their changes between members that test them. The runs have a frozen core, and on our test molecules r²SCAN's 2p shifts of Al, Si, P and S were on average 6 to 7% larger than all-electron PySCF's, by up to 0.6 eV, and some metals' were off by as large a share or more. A small shift whose initial- and final-state parts nearly cancel can be off by a larger one. A member with unlike atoms of an element gives the sort that its note names. Unless the quantity names an element, that atom can be of another element from one member to the next, as the one that binds comes first. Outside metals each face has its own zero, its vacuum level, so a change of binding energy between faces includes that of their potentials, and spectra wouldn't show it as it stands. Members can differ in their site and coverage, and their own records have the known errors."], "members": [{"member": "α-cristobalite SiO₂(101) with 4.9 single silanols per nm²", "note": "1s of C in C4H12N2Si, bonded to 3 H and N; its sort is unchecked against measurements", "r²SCAN": 291.25, "HSE06": 291.27, "PBEsol": 291.22}, {"member": "β-Si₃N₄(0001) with 6.0 NH₂ and 6.0 NH per nm²", "note": "1s of C in C4H12N2Si, bonded to 3 H and N; its sort is unchecked against measurements", "r²SCAN": 290.12, "HSE06": 290.13, "PBEsol": 290.09}], "agreement": {"margin": 0.1, "all methods": {"on_each_member's_sign": {"agree": 2, "disagree": 0}, "on_each_pair's_order": {"agree": 1, "disagree": 0}}, "HSE06 against r²SCAN": {"on_each_member's_sign": {"agree": 2, "disagree": 0}, "on_each_pair's_order": {"agree": 1, "disagree": 0}, "mean_difference": 0.015, "mean_absolute_difference_as_percent_of_the_mean_size": 0.0, "mean_absolute_difference_in_changes_between_members_as_percent_of_their_mean_size": 0.9}, "PBEsol against r²SCAN": {"on_each_member's_sign": {"agree": 2, "disagree": 0}, "on_each_pair's_order": {"agree": 1, "disagree": 0}, "mean_difference": -0.03, "mean_absolute_difference_as_percent_of_the_mean_size": 0.0, "mean_absolute_difference_in_changes_between_members_as_percent_of_their_mean_size": 0.0}}}, {"quantity": "shift from the substrate's own line, of a surface atom that the species has changed, in eV", "methods_and_checks": ["Plane-wave PAW DFT in VASP 6.6.1, as the difference of total energies with and without a core hole, corrected on a surface for the hole's periodic images. Each functional takes the same structure, which r²SCAN+rVV10 in our DFT code relaxed, mostly from a learned potential's proposal. Each element's binding energies are tied to one measured line, so the functionals' agreement on their size shows little, and it's their changes between members that test them. The runs have a frozen core, and on our test molecules r²SCAN's 2p shifts of Al, Si, P and S were on average 6 to 7% larger than all-electron PySCF's, by up to 0.6 eV, and some metals' were off by as large a share or more. A small shift whose initial- and final-state parts nearly cancel can be off by a larger one. A member with unlike atoms of an element gives the sort that its note names. Unless the quantity names an element, that atom can be of another element from one member to the next, as the one that binds comes first. Outside metals each face has its own zero, its vacuum level, so a change of binding energy between faces includes that of their potentials, and spectra wouldn't show it as it stands. Members can differ in their site and coverage, and their own records have the known errors."], "members": [{"member": "α-cristobalite SiO₂(101) with 4.9 single silanols per nm²", "note": "1s of surface O bonded to Si, and to Si of the species; its sort is unchecked against measurements", "r²SCAN": -0.38, "HSE06": -0.39, "PBEsol": -0.32}, {"member": "β-Si₃N₄(0001) with 6.0 NH₂ and 6.0 NH per nm²", "note": "1s of surface N bonded to H and Si, and to Si of the species; its sort is unchecked against measurements", "r²SCAN": 0.84, "HSE06": 0.84, "PBEsol": 0.81}], "agreement": {"margin": 0.1, "all methods": {"on_each_member's_sign": {"agree": 2, "disagree": 0}, "on_each_pair's_order": {"agree": 1, "disagree": 0}}, "HSE06 against r²SCAN": {"on_each_member's_sign": {"agree": 2, "disagree": 0}, "on_each_pair's_order": {"agree": 1, "disagree": 0}, "mean_difference": -0.005, "mean_absolute_difference_as_percent_of_the_mean_size": 0.8, "mean_absolute_difference_in_changes_between_members_as_percent_of_their_mean_size": 0.8}, "PBEsol against r²SCAN": {"on_each_member's_sign": {"agree": 2, "disagree": 0}, "on_each_pair's_order": {"agree": 1, "disagree": 0}, "mean_difference": 0.015, "mean_absolute_difference_as_percent_of_the_mean_size": 7.4, "mean_absolute_difference_in_changes_between_members_as_percent_of_their_mean_size": 7.4}}}]}